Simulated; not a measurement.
{"formula": "C11H16BNO4", "space_group": "P2_1", "property": "electric field gradients and quadrupole couplings", "method": {"name": "r²SCAN+rVV10", "program": "dft", "known_error": "In our tests on 74 crystals, 83 quadrupole couplings of various elements lay typically 10% from the measured ones, and within 25% four times in five, though small ones can be far off."}, "notes": ["The gradients are for atoms at rest. Vzz is the tensor's principal value of largest size. A coupling is the size of eQVzz/h, for the isotope's tabulated quadrupole moment Q (Stone, IAEA, INDC(NDS)-0833, 2021). A site's number counts its element's sites in the structure's order.", "Our tests had no ²H, and no ¹⁴N in a molecule. Where water or a CH₃, NH₃ or NH₄ group turns, a measured coupling is an average, and can be far smaller.", "The remaining notes are on the crystal's structure and ground state.", "In a crystal of molecules, the gap in r²SCAN+rVV10 was typically 35 to 45% narrower than by G₀W₀ in our tests."], "caution": "Some of these results are doubtful; see the notes after them.", "structure": {"cell": {"a": 5.606, "b": 8.918, "c": 11.498, "beta": 92.51}, "sites": [["C", "2a", 0.0022, 0, 0.0548], ["C", "2a", 0.0483, 0.9472, 0.6588], ["C", "2a", 0.0553, 0.8505, 0.563], ["C", "2a", 0.0921, 0.8654, 0.1263], ["C", "2a", 0.129, 0.3478, 0.5221], ["C", "2a", 0.1143, 0.0784, 0.2534], ["C", "2a", 0.1511, 0.5407, 0.3333], ["C", "2a", 0.2369, 0.4773, 0.0104], ["C", "2a", 0.2498, 0.937, 0.2225], ["C", "2a", 0.3246, 0.4424, 0.5123], ["C", "2a", 0.3362, 0.5388, 0.4176], ["H", "2a", 0.058, 0.3053, 0.8377], ["H", "2a", -0.0242, 0.0555, 0.3146], ["H", "2a", 0.0802, 0.2214, 0.1076], ["H", "2a", 0.1323, 0.0311, 0.9911], ["H", "2a", 0.1206, 0.2716, 0.5955], ["H", "2a", 0.1799, 0.6614, 0.8484], ["H", "2a", 0.1621, 0.6144, 0.2587], ["H", "2a", 0.2069, 0.7758, 0.5555], ["H", "2a", 0.1905, 0.7875, 0.0733], ["H", "2a", 0.2263, 0.1696, 0.2872], ["H", "2a", 0.2761, 0.8635, 0.2977], ["H", "2a", 0.4165, 0.0785, 0.8779], ["H", "2a", 0.4241, 0.9659, 0.1898], ["H", "2a", 0.4688, 0.4411, 0.5781], ["H", "2a", 0.49, 0.6114, 0.4096], ["H", "2a", 0.5081, 0.8355, 0.8407], ["B", "2a", 0.2539, 0.9508, 0.7558], ["O", "2a", 0.2515, 0.3628, 0.075], ["O", "2a", 0.2998, 0.0839, 0.8112], ["O", "2a", 0.3723, 0.8203, 0.7832], ["O", "2a", 0.3982, 0.572, -0.0019], ["N", "2a", -0.0068, 0.1272, 0.14]], "relaxed_in": "r²SCAN+rVV10", "starting_structure": "a measured one from the Crystallography Open Database"}, "values": {"sites": {"C1": {"Vzz_1e21_V_per_m2": 3.7, "asymmetry": 0.21}, "C2": {"Vzz_1e21_V_per_m2": 3.67, "asymmetry": 0.47}, "C3": {"Vzz_1e21_V_per_m2": 3.29, "asymmetry": 0.08}, "C4": {"Vzz_1e21_V_per_m2": 1.3, "asymmetry": 0.66}, "C5": {"Vzz_1e21_V_per_m2": 2.98, "asymmetry": 0.15}, "C6": {"Vzz_1e21_V_per_m2": 4.01, "asymmetry": 0.17}, "C7": {"Vzz_1e21_V_per_m2": 3.22, "asymmetry": 0.15}, "C8": {"Vzz_1e21_V_per_m2": 3.78, "asymmetry": 0.27}, "C9": {"Vzz_1e21_V_per_m2": 0.92, "asymmetry": 0.77}, "C10": {"Vzz_1e21_V_per_m2": 3.08, "asymmetry": 0.18}, "C11": {"Vzz_1e21_V_per_m2": 2.98, "asymmetry": 0.18}, "H1": {"Vzz_1e21_V_per_m2": 2.61, "asymmetry": 0.04, "isotope": "2H", "quadrupole_coupling_size_MHz": 0.18, "highest_NQR_line_MHz": 0.137}, "H2": {"Vzz_1e21_V_per_m2": 2.69, "asymmetry": 0.07, "isotope": "2H", "quadrupole_coupling_size_MHz": 0.186, "highest_NQR_line_MHz": 0.142}, "H3": {"Vzz_1e21_V_per_m2": 2.1, "asymmetry": 0.03, "isotope": "2H", "quadrupole_coupling_size_MHz": 0.145, "highest_NQR_line_MHz": 0.11}, "H4": {"Vzz_1e21_V_per_m2": 2.61, "asymmetry": 0.08, "isotope": "2H", "quadrupole_coupling_size_MHz": 0.181, "highest_NQR_line_MHz": 0.139}, "H5": {"Vzz_1e21_V_per_m2": 2.83, "asymmetry": 0.05, "isotope": "2H", "quadrupole_coupling_size_MHz": 0.196, "highest_NQR_line_MHz": 0.149}, "H6": {"Vzz_1e21_V_per_m2": 2.79, "asymmetry": 0.03, "isotope": "2H", "quadrupole_coupling_size_MHz": 0.192, "highest_NQR_line_MHz": 0.146}, "H7": {"Vzz_1e21_V_per_m2": 2.89, "asymmetry": 0.05, "isotope": "2H", "quadrupole_coupling_size_MHz": 0.2, "highest_NQR_line_MHz": 0.152}, "H8": {"Vzz_1e21_V_per_m2": 2.84, "asymmetry": 0.05, "isotope": "2H", "quadrupole_coupling_size_MHz": 0.196, "highest_NQR_line_MHz": 0.15}, "H9": {"Vzz_1e21_V_per_m2": 2.71, "asymmetry": 0.02, "isotope": "2H", "quadrupole_coupling_size_MHz": 0.187, "highest_NQR_line_MHz": 0.141}, "H10": {"Vzz_1e21_V_per_m2": 2.7, "asymmetry": 0.07, "isotope": "2H", "quadrupole_coupling_size_MHz": 0.186, "highest_NQR_line_MHz": 0.143}, "H11": {"Vzz_1e21_V_per_m2": 2.79, "asymmetry": 0.02, "isotope": "2H", "quadrupole_coupling_size_MHz": 0.193, "highest_NQR_line_MHz": 0.146}, "H12": {"Vzz_1e21_V_per_m2": 3.11, "asymmetry": 0.06, "isotope": "2H", "quadrupole_coupling_size_MHz": 0.215, "highest_NQR_line_MHz": 0.164}, "H13": {"Vzz_1e21_V_per_m2": 2.73, "asymmetry": 0.02, "isotope": "2H", "quadrupole_coupling_size_MHz": 0.189, "highest_NQR_line_MHz": 0.142}, "H14": {"Vzz_1e21_V_per_m2": 2.94, "asymmetry": 0.06, "isotope": "2H", "quadrupole_coupling_size_MHz": 0.203, "highest_NQR_line_MHz": 0.155}, "H15": {"Vzz_1e21_V_per_m2": 2.87, "asymmetry": 0.05, "isotope": "2H", "quadrupole_coupling_size_MHz": 0.198, "highest_NQR_line_MHz": 0.151}, "H16": {"Vzz_1e21_V_per_m2": 2.81, "asymmetry": 0.1, "isotope": "2H", "quadrupole_coupling_size_MHz": 0.194, "highest_NQR_line_MHz": 0.15}, "B": {"Vzz_1e21_V_per_m2": 3.09, "asymmetry": 0.4, "Vzz_axis": "at 89° to its shortest bond (to O)", "isotope": "11B", "quadrupole_coupling_size_MHz": 3.03, "highest_NQR_line_MHz": 1.55}, "O1": {"Vzz_1e21_V_per_m2": -11.0, "asymmetry": 0.88, "isotope": "17O", "quadrupole_coupling_size_MHz": 6.79, "highest_NQR_line_MHz": 1.83}, "O2": {"Vzz_1e21_V_per_m2": 9.97, "asymmetry": 0.11, "isotope": "17O", "quadrupole_coupling_size_MHz": 6.17, "highest_NQR_line_MHz": 1.85}, "O3": {"Vzz_1e21_V_per_m2": 8.91, "asymmetry": 0.23, "isotope": "17O", "quadrupole_coupling_size_MHz": 5.51, "highest_NQR_line_MHz": 1.64}, "O4": {"Vzz_1e21_V_per_m2": -12.7, "asymmetry": 0.4, "isotope": "17O", "quadrupole_coupling_size_MHz": 7.86, "highest_NQR_line_MHz": 2.29}, "N": {"Vzz_1e21_V_per_m2": -3.07, "asymmetry": 0.96, "isotope": "14N", "quadrupole_coupling_size_MHz": 1.52, "highest_NQR_line_MHz": 1.5}}}, "ground_state": {"method": "r²SCAN+rVV10", "program": "dft", "energy_above_hull_meV_per_atom": 142, "magnetic_order": "none"}, "notes_on_the_results": {"notes": ["By Löwdin's projections, B's p orbital along the axis of Vzz holds 0.49 electrons, and the two across it 0.66 each on average. These counts move charge from anions to cations, so they compare only between sites with like neighbours, and to about 0.03 electron. In our tests an imbalance of under 0.2 electron followed the gradient poorly.", "Where the asymmetry is near 1, Vzz's sign and axis say little.", "The remaining notes are on the crystal's structure and ground state.", "Its volume ends 7% smaller than in the measured structure from which it began. The calculation leaves out thermal and zero-point expansion."]}, "run_times": {"this_property": ["r²SCAN+rVV10 single point with electric field gradients (66 atoms, 72 k-points): 30 s on 16 vCPUs (AMD EPYC).", "r²SCAN+rVV10 single point (66 atoms, 72 k-points): 47 s on 16 vCPUs (AMD EPYC).", "Together these used 21 vCPU-minutes."]}}